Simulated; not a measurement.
{"formula": "Ca3Au4Ga4", "space_group": "Immm", "property": "orbital make-up of the electronic states", "method": {"name": "r²SCAN, with Löwdin's projections of the states", "program": "our DFT code", "known_error": "In our tests on 61 crystals, our DFT code and VASP agreed within 0.05 eV on a centre and 1 point on a share nine times in ten, but another choice of orbitals often changes a share by 10 to 60% of itself, and typically moves a centre by 0.1 eV, or by 0.3 for an early metal's d and 0.7 for a metal's p."}, "notes": ["Our DFT code projects the states on free atoms' orbitals, made orthogonal by Löwdin's method, and our own script averages over energy, so counts and shares are approximate.", "A shell's centre is the mean energy of the middle 80% of its filled states, over all its element's atoms, and its marks are the means around their 10% and 90% points. Its count includes its share of the bonds, so a formally empty shell has one too.", "Energies are from the Fermi level, and states are counted down to −12 eV, or −17 for Ga 4s and Ga 4p. A shell may have gaps between its marks, so its centre is a mean and needn't be a level. Weight in a distant band can pull a mark far out, and the centre too.", "Densities of states are of both spins, and are converged to about 5%, except beside narrow peaks and in dips. Those at the Fermi level are averaged over about 0.1 eV, so beside a steep edge they take in its tail.", "The rest of the states lies in shells that aren't named, such as most elements' outer s, or in no orbital, as between the atoms. Most metals' empty p shells aren't projected on, so their neighbours' counts and shares take in part of that weight.", "The empty d shell of Ca is projected on for the shares, and not for the counts.", "The d shell of Ca is wide enough to take in part of the neighbours' states, so its weight at the Fermi level can be too high.", "These states are calculated without spin–orbit coupling, which would split Au 5d."], "caution": "The crystal's structure or ground state is in some doubt; see the notes after the results.", "values": {"filled_shells": {"Au 5d": {"electrons_per_atom": 9.6, "centre_eV": -5.03, "lower_mark_eV": -6.2, "upper_mark_eV": -3.9}, "Ga 4s": {"electrons_per_atom": 1.5, "centre_eV": -6.49, "lower_mark_eV": -8.8, "upper_mark_eV": -1.8}, "Ga 4p": {"electrons_per_atom": 2.7, "centre_eV": -2.77, "lower_mark_eV": -6.3, "upper_mark_eV": -0.4}}, "states_at_the_fermi_level_per_eV_per_atom": 0.42, "mean_states_per_eV_per_atom_in_ranges_from_the_fermi_level": {"−1.5 to 0 eV": 0.41, "−0.3 to 0 eV": 0.41, "0 to 0.3 eV": 0.45, "0 to 1.5 eV": 0.43}, "shares_at_the_fermi_level_percent": {"Ga 4p": 51, "Ca 3d": 24, "Au 5d": 8, "Ga 4s": 4, "the rest": 13}, "states_at_the_fermi_level_per_eV_per_atom_of_its_element": {"Ca 3d": 0.37, "Au 5d": 0.096, "Ga 4s": 0.042, "Ga 4p": 0.6}}, "structure": {"cell": {"a": 4.05, "b": 4.511, "c": 25.926}, "sites": [["Ca", "2a", 0, 0, 0], ["Ca", "4j", 0.5, 0, 0.3544], ["Au", "4i", 0, 0, 0.2559], ["Au", "4j", 0.5, 0, 0.0948], ["Ga", "4i", 0, 0, 0.4517], ["Ga", "4j", 0.5, 0, 0.1927]], "relaxed_in": "r²SCAN", "starting_structure": "a calculated one from the Alexandria database"}, "ground_state": {"method": "r²SCAN", "program": "our DFT code", "energy_above_hull_meV_per_atom": 45, "magnetic_order": "none"}, "notes_on_the_results": {"notes": ["Within 1.5 eV of the Fermi level the density of states, per eV and atom and averaged over about 0.1 eV, is highest (0.50) at +0.50 eV. Within 1.5 eV of the Fermi level it is lowest (0.34) at the upper end of that range.", "The remaining notes are on the crystal's structure and ground state.", "Another structure of this formula, one from Alexandria in space group Immm too but with its atoms arranged differently, lies 43 meV per atom below the crystal."]}, "run_times": {"this_property": ["Our DFT code, r²SCAN single point with density of states, 2 runs (11 atoms, 9×9×9 k-mesh, 16×16×16 k-mesh for the density of states): 1.8 min each on 16 vCPUs (Intel Xeon).", "Of these, the runs added for the analysis of the shells (methods run: r²SCAN) used 28 vCPU-minutes.", "Of these, the runs added for the analysis of the Fermi level (methods run: r²SCAN) used 28 vCPU-minutes.", "A calculation may also rest on runs that weren't added for it."]}}